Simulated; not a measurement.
{"title": "On SnF₄(001), one Sn atom takes 4 SCH₃ in exchange for the surface's halide", "sort": "ligand exchange", "process": "A model of a step in thermal atomic layer etching. Materials and reagents are varied systematically, so this pair needn't be a known or workable etch.", "surface": "SnF₄(001). The reacting atom is one of the top Sn atoms, chosen for its low coordination. It starts with 6 F as neighbours, of which 2 F are terminal.", "notation": "Each energy is that of its equation's right side less the left, so it's negative where energy is released. What isn't in square brackets is a gas.", "series": [{"series": "On fluorides and fluorinated surfaces, a metal atom takes 4 SCH₃ in exchange for the surface's halide", "what_changes": "the surface", "here": "SnF₄(001)"}, {"series": "On SnF₄(001), one Sn atom takes 4 of an anionic ligand in exchange for the surface's halide", "what_changes": "the ligand", "here": "SCH₃"}, {"series": "On SnF₄(001), one Sn atom takes one SCH₃ after another", "what_changes": "their number", "here": 4}, {"series": "On fluorides and fluorinated surfaces, a metal atom takes as many SCH₃ as its valence", "what_changes": "the surface", "here": "SnF₄(001)"}], "method": {"slab": "The slab was cut from the crystal, at r²SCAN+rVV10's lattice, as a stoichiometric and nonpolar one whose ending the learned potential PET-MAD chose. Both its sides were relaxed in r²SCAN+rVV10 before its lowest atoms were held. For this record DFT relaxed all but the 40 held atoms of the slab's 150 (Sn₃₀F₁₂₀), in a periodic cell of 12.84 by 12.84 Å at 90° (1.65 nm²) that is 30 Å high.", "dft": "Plane-wave PAW DFT in our DFT code, with a cutoff of 570 eV (around which the plane waves fade out), the Γ point alone, Gaussian smearing of 0.02 eV and a dipole correction. Each gas is one molecule in a box, at the same cutoff. Structures were converged on r²SCAN+rVV10's own forces, to 0.03 eV/Å unless a doubt says otherwise, by our optimiser, in which a learned potential only chooses the next point. Each energy is then a single point with a search for lower electronic states, magnetic ones included. The values in HSE06-D3(BJ), rev-vdW-DF2, RPBE and ωB97M-V are such single points on r²SCAN+rVV10's structures, and not those methods' own minima or saddles. RPBE has no dispersion term, so can put a state that dispersion binds, as it does a large adsorbed molecule, far too high.", "search": "Each changed surface was searched with the potential PET-MAD-S 1.6, learned from r²SCAN without spin, with D3(BJ) added, in 432 to 480 relaxations from random starts, short hot dynamics, ligands placed anew and hops of anions. Only forms in which every ligand is whole and bonded to the reacting atom, and no other metal atom has moved by over 1.6 Å, were counted. Those counts include a deeper search, from new starts and with more moves of anions, for the surface with 3 SCH₃ on its Sn atom and 3 F fewer, the surface with 4 SCH₃ on its Sn atom and 4 F fewer and the surface without its Sn atom and 4 F. The vacancy was also searched without the limit on moves, which gained 0.1 eV at most. Molecules' shapes and spins were searched with the learned potential OrbMol-v2. DFT relaxed the lowest one or few of each, and its own lowest is given. A lower form may exist.", "crystal": "The bulk crystal is SnF₄ in the space group I4/mmm, relaxed in r²SCAN+rVV10, with a 6×6×7 mesh of k-points."}, "known_errors": ["This sort missed our check against the temperatures at which chlorosilanes and TiCl₄ begin to etch fluoride powders, which tests only an order. Over 17 cases, the energy of an atom's whole removal from one flat face in r²SCAN+rVV10 put 28 of 38 like pairs (74%) in the measured order, where the mark was 75% and chance gives 50%. Those cases rest on seven slabs, and no other ligand or sort of surface was tested.", "A search with twice the effort and another seed led DFT to a form of one of the changed surfaces over 0.1 eV lower in 11 of 46 repeated cases (by up to 1.33 eV). Those repeats were made without any deeper search. On halides, slabs with 1.5 to 2.1 times the atoms changed 12 cases' energies by 0.076 eV on average (2.1% of their mean size), and by at most 0.22. VASP, on the same structures and where it found the same total moments, changed 26 cases' energies by 0.035 eV on average (1.3% of their mean size), and by at most 0.18. A finer k-mesh changed 24 cases' energies by 0.007 eV on average (0.2% of their mean size), and by at most 0.08.", "With two or more ligands on the atom, one search alone can miss a far lower form. ", "Molecules and crystals passed our check of the changes between like cases, against measured or tabulated enthalpies, which include the vibrations that these energies lack. r²SCAN+rVV10's mean errors, with their shares of the enthalpies' mean size, were 0.17 eV (5%) for 19 sublimations of halides, 0.10 eV (9%) for 13 gaseous dimers and adducts, 0.31 eV (33%) for 9 gas reactions that each exchange two to four F for Cl (half of it from InF₃ alone) and 0.33 eV (35%) for 4 reactions that form gaseous acetylacetonates. In the first two groups its values mostly lie above the enthalpies. On r²SCAN+rVV10's structures the four shares were 4, 8, 50 and 52% in HSE06-D3(BJ); 11, 10, 39 and 46% in rev-vdW-DF2; 43, 42, 41 and 53% in RPBE; 4, 5, 35 and 24% in ωB97M-V.", "Energies are electronic ones, extrapolated to no smearing, with no zero-point, thermal or entropy terms and no spin–orbit coupling. They hold for this slab and coverage, and the slab's size wasn't varied for this case.", "These are differences between minima. No barrier was calculated, nor any decomposition of the ligands, and each gas is the one written molecule, though some would condense or form larger ones."], "values": [{"quantity": "energy to take up the last ligand from its acid", "definition": "[the surface with 3 SCH₃ on its Sn atom and 3 F fewer] + CH₃SH → [the surface with 4 SCH₃ on its Sn atom and 4 F fewer] + HF", "eV": {"r²SCAN+rVV10": 0.05, "HSE06-D3(BJ)": -0.23, "rev-vdW-DF2": -0.25, "RPBE": -0.33, "ωB97M-V": -0.02}, "agreement": "The 4 methods with dispersion disagree on the sign, and span 0.30 eV. RPBE, without dispersion, has the opposite sign to r²SCAN+rVV10."}, {"quantity": "energy for the atom to leave with its ligands", "definition": "[the surface with 4 SCH₃ on its Sn atom and 4 F fewer] → [the surface without its Sn atom and 4 F] + Sn(SCH₃)₄", "eV": {"r²SCAN+rVV10": 3.8, "HSE06-D3(BJ)": 3.6, "rev-vdW-DF2": 3.25, "RPBE": 0.91, "ωB97M-V": 3.54}, "agreement": "The 4 methods with dispersion agree on the sign, and span 0.55 eV, or 14% of r²SCAN+rVV10's value. RPBE, without dispersion, has the same sign as r²SCAN+rVV10."}, {"quantity": "energy for the atom to leave as its plain halide", "definition": "[the starting surface] → [the surface without its Sn atom and 4 F] + SnF₄", "eV": {"r²SCAN+rVV10": 4.56, "HSE06-D3(BJ)": 4.04, "rev-vdW-DF2": 3.28, "RPBE": 1.47, "ωB97M-V": 4.3}, "agreement": "The 4 methods with dispersion agree on the sign, and span 1.28 eV, or 28% of r²SCAN+rVV10's value. RPBE, without dispersion, has the same sign as r²SCAN+rVV10."}, {"quantity": "energy of the whole removal from this site", "definition": "[the starting surface] + 4 CH₃SH → [the surface without its Sn atom and 4 F] + Sn(SCH₃)₄ + 4 HF", "eV": {"r²SCAN+rVV10": 4.0, "HSE06-D3(BJ)": 2.95, "rev-vdW-DF2": 2.55, "RPBE": 1.17, "ωB97M-V": 3.65}, "agreement": "The 4 methods with dispersion agree on the sign, and span 1.45 eV, or 36% of r²SCAN+rVV10's value. RPBE, without dispersion, has the same sign as r²SCAN+rVV10."}, {"quantity": "energy of the whole removal from the bulk crystal", "definition": "[one Sn atom's share of the bulk crystal] + 4 CH₃SH → Sn(SCH₃)₄ + 4 HF", "eV": {"r²SCAN+rVV10": 1.57, "HSE06-D3(BJ)": 0.65, "rev-vdW-DF2": 0.74, "RPBE": -0.01, "ωB97M-V": 1.32}, "agreement": "The 4 methods with dispersion agree on the sign, and span 0.92 eV, or 59% of r²SCAN+rVV10's value."}], "notes": ["In the search for the surface with 3 SCH₃ on its Sn atom and 3 F fewer, the learned potential met a form 1.20 eV below its own lowest, in which a ligand broke up or bonded to another atom than a metal's, and which DFT didn't calculate. That form was passed over, so the state may be metastable.", "In the search for the surface with 4 SCH₃ on its Sn atom and 4 F fewer, the learned potential met a form 0.70 eV below its own lowest, in which a ligand broke up or bonded to another atom than a metal's, and which DFT didn't calculate. That form was passed over, so the state may be metastable.", "With 4 SCH₃, the Sn atom has moved 2.9 Å from its site, and is already partly removed."], "states": {"about": "All of these are r²SCAN+rVV10's, unless a key names another method. An atom's number is its place in the cell, and a bonded neighbour is any atom within about 1.3 times the sum of the covalent radii. A slab's gap and edges are those of the whole thin slab at its k-points, surface states and underside included, so they aren't the material's own. Where a molecule has no bound empty level, its LUMO is a state of its box. The dipole is the whole cell's, and is positive where its positive end is on top. Numbers differ from state to state. Positions are those of the reacting atom, its ligands and their bonded neighbours, or of the atoms around a vacancy, with the vacuum along +z.", "each": [{"state": "the starting surface", "formula": "Sn₃₀F₁₂₀", "bonded_neighbours_Å": {"Sn13": "F79 1.87, F80 1.89, F78 2.03, F83 2.03, F117 2.03, F92 2.03"}, "bonds_that_tie_it_to_the_surface_Å": {"Sn13": [2.03, 2.03, 2.03, 2.03]}, "bader_charges_e": {"Sn13": 2.87}, "gap_eV": {"r²SCAN+rVV10": 4.47, "HSE06-D3(BJ)": 5.94}, "band_edges_from_the_vacuum_eV": {"r²SCAN+rVV10": {"highest_filled": -11.32, "lowest_empty": -6.85}, "HSE06-D3(BJ)": {"highest_filled": -12.55, "lowest_empty": -6.61}}, "dipole_e_Å": 0.0, "positions_Å": "Sn13 6.42 0.00 15.54; F78 7.06 1.93 15.56; F79 6.42 0.00 17.41; F80 6.42 0.00 13.65; F83 8.35 -0.64 15.56; F92 5.78 -1.93 15.56; F117 4.49 0.64 15.56"}, {"state": "the surface with 3 SCH₃ on its Sn atom and 3 F fewer", "formula": "Sn₃₀C₃H₉S₃F₁₁₇", "other_starts_relaxed_by_dft_lie_higher_by_eV": [0.01, 0.06, 0.34], "bonded_neighbours_Å": {"Sn13": "F79 1.92, F82 2.10, F78 2.11, S148 2.39, S158 2.56, S153 2.58"}, "bonds_that_tie_it_to_the_surface_Å": {"Sn13": [2.1, 2.11]}, "ligands'_bonds_to_metal_atoms_Å": ["SCH₃: S148–Sn13 2.39", "SCH₃: S153–Sn13 2.58, S153–Sn22 2.48", "SCH₃: S158–Sn13 2.56, S158–Sn16 2.48"], "rise_from_its_starting_place_Å": 0.74, "bader_charges_e": {"Sn13": 2.19, "S148": -0.38, "S153": -0.47, "S158": -0.47, "sum over the ligands": -0.79}, "gap_eV": {"r²SCAN+rVV10": 1.58, "HSE06-D3(BJ)": 2.45}, "dipole_e_Å": 1.27}, {"state": "the surface with 4 SCH₃ on its Sn atom and 4 F fewer", "formula": "Sn₃₀C₄H₁₂S₄F₁₁₆", "other_starts_relaxed_by_dft_lie_higher_by_eV": [0.0, 0.17, 0.63], "bonded_neighbours_Å": {"Sn13": "F90 2.19, S147 2.37, S157 2.39, S152 2.56, S162 2.70"}, "bonds_that_tie_it_to_the_surface_Å": {"Sn13": [2.19]}, "ligands'_bonds_to_metal_atoms_Å": ["SCH₃: S147–Sn13 2.37", "SCH₃: S152–Sn13 2.56, S152–Sn22 2.52", "SCH₃: S157–Sn13 2.39", "SCH₃: S162–Sn13 2.70, S162–Sn16 2.45"], "rise_from_its_starting_place_Å": 2.32, "bader_charges_e": {"Sn13": 1.68, "S147": -0.38, "S152": -0.35, "S157": -0.31, "S162": -0.4, "sum over the ligands": -0.85}, "gap_eV": {"r²SCAN+rVV10": 1.69, "HSE06-D3(BJ)": 2.52}, "band_edges_from_the_vacuum_eV": {"r²SCAN+rVV10": {"highest_filled": -6.56, "lowest_empty": -4.87}, "HSE06-D3(BJ)": {"highest_filled": -7.13, "lowest_empty": -4.61}}, "dipole_e_Å": 1.78, "positions_Å": "Sn13 5.12 -1.27 17.86; Sn16 5.07 -3.86 15.46; Sn22 2.55 1.26 15.77; F90 5.47 -1.91 15.79; S147 7.28 -1.42 18.81; C148 7.98 0.25 18.60; H149 7.86 0.60 17.58; H150 7.57 0.94 19.33; H151 9.05 0.11 18.79; S152 4.94 0.86 16.44; C153 5.03 2.05 17.83; H154 4.56 1.65 18.73; H155 6.09 2.26 17.98; H156 4.52 2.97 17.56; S157 3.11 -0.84 19.07; C158 2.97 -2.29 20.17; H159 2.55 -3.13 19.63; H160 2.28 -1.97 20.95; H161 3.92 -2.54 20.63; S162 4.72 -3.94 17.89; C163 6.21 -4.75 18.56; H164 6.08 -4.74 19.64; H165 7.12 -4.25 18.27; H166 6.21 -5.78 18.20"}, {"state": "CH₃SH", "formula": "CH₄S", "bonded_neighbours_Å": {"H1": "S2 1.34"}, "bader_charges_e": {"H1": -0.06, "S2": 0.02}}, {"state": "HF", "formula": "HF", "bonded_neighbours_Å": {"H1": "F2 0.92"}, "bader_charges_e": {"H1": 0.72, "F2": -0.72}}, {"state": "the surface without its Sn atom and 4 F", "formula": "Sn₂₉F₁₁₆", "other_starts_relaxed_by_dft_lie_higher_by_eV": [0.0, 0.07, 0.16], "bonded_neighbours_Å": {"F82": "Sn4 1.90", "F78": "Sn21 1.90", "F77": "Sn10 1.86", "F79": "Sn20 1.90", "Sn21": "F113 1.88, F78 1.90, F114 1.92, F123 2.08, F112 2.10, F143 2.13", "Sn15": "F92 1.86, F93 1.88, F102 2.00, F124 2.01, F91 2.04", "Sn10": "F77 1.86, F70 1.88, F67 2.00, F68 2.01, F69 2.04", "Sn20": "F105 1.89, F79 1.90, F111 2.02, F75 2.03, F99 2.04, F110 2.04"}, "gap_eV": {"r²SCAN+rVV10": 3.42, "HSE06-D3(BJ)": 4.88}, "dipole_e_Å": 0.05, "positions_Å": "Sn10 7.72 16.62 15.20; Sn15 5.11 9.08 15.18; Sn20 5.14 15.41 11.73; Sn21 2.71 14.12 15.61; F77 7.22 15.30 16.40; F78 4.50 13.52 15.63; F79 5.30 15.49 13.62; F82 8.34 12.18 15.63"}, {"state": "Sn(SCH₃)₄", "formula": "SnC₄H₁₂S₄", "other_starts_relaxed_by_dft_lie_higher_by_eV": [0.07], "bonded_neighbours_Å": {"Sn1": "S12 2.40, S7 2.40, S17 2.41, S2 2.41"}, "bader_charges_e": {"Sn1": 1.56, "S2": -0.45, "S7": -0.43, "S12": -0.43, "S17": -0.43}, "homo_lumo_gap_eV": {"r²SCAN+rVV10": 3.73, "HSE06-D3(BJ)": 4.55}, "positions_Å": "Sn1 9.75 9.00 9.28; S2 10.54 10.79 7.86; C3 12.30 10.29 7.83; H4 12.42 9.31 7.38; H5 12.73 10.30 8.83; H6 12.81 11.03 7.21; S7 10.21 6.87 8.27; C8 9.13 7.07 6.80; H9 9.21 6.14 6.24; H10 8.09 7.22 7.11; H11 9.46 7.90 6.18; S12 10.93 9.00 11.36; C13 10.43 10.66 11.93; H14 10.89 10.80 12.90; H15 10.78 11.43 11.25; H16 9.34 10.72 12.03; S17 7.40 9.41 9.53; C18 7.19 10.89 8.48; H19 6.13 11.13 8.51; H20 7.48 10.69 7.45; H21 7.76 11.73 8.86"}, {"state": "SnF₄", "formula": "SnF₄", "bonded_neighbours_Å": {"Sn1": "F5 1.88, F4 1.88, F2 1.88, F3 1.88"}, "bader_charges_e": {"Sn1": 2.72, "F5": -0.68}}]}, "run_times": ["r²SCAN+rVV10 relaxation in our DFT code, with the learned potential PET-MAD choosing the steps, 18 runs (145 to 166 atoms): 55 to 201 s each on 16 vCPUs (AMD EPYC, Intel Xeon).", "r²SCAN+rVV10 single point in our DFT code, with a search for lower electronic states, 18 runs (145 to 166 atoms): 74 to 323 s each on 16 vCPUs (AMD EPYC, AMD EPYC 9755, Intel Xeon).", "search for low forms with the learned potential PET-MAD and D3(BJ), 11 runs (145 to 166 atoms): 1,946 to 8,498 s each on 16 vCPUs (AMD EPYC, Intel Xeon).", "search for low forms with the learned potential PET-MAD and D3(BJ) (150 atoms): 3,029 s on 32 vCPUs (AMD EPYC).", "rev-vdW-DF2 single point in our DFT code, with a search for lower electronic states, 5 runs (145 to 166 atoms): 54 to 133 s each on 16 vCPUs (AMD EPYC, Intel Xeon).", "RPBE single point in our DFT code, with a search for lower electronic states, 5 runs (145 to 166 atoms): 41 to 111 s each on 16 vCPUs (AMD EPYC, Intel Xeon).", "HSE06-D3(BJ) single point in our DFT code, with a search for lower electronic states, 3 runs (145 to 162 atoms): 19 to 22 s each on one H200.", "ωB97M-V single point in our DFT code, with a search for lower electronic states, 3 runs (145 to 162 atoms): 34 to 46 s each on one H200.", "HSE06-D3(BJ) single point in our DFT code, with a search for lower electronic states (166 atoms): 27 s on one H100.", "ωB97M-V single point in our DFT code, with a search for lower electronic states (166 atoms): 51 s on one H100.", "search for a molecule's low forms with the learned potential OrbMol-v2, 4 runs (2 to 21 atoms): 11 to 102 s each on 8 vCPUs (AMD EPYC).", "r²SCAN+rVV10 relaxation of a molecule in our DFT code, with the learned potential OrbMol-v2 choosing the steps, 5 runs (2 to 21 atoms): 12 to 67 s each on 16 vCPUs (AMD EPYC).", "r²SCAN+rVV10 single point of a molecule in our DFT code, with a search for lower electronic states, 3 runs (2 to 6 atoms): 32 to 41 s each on 8 vCPUs (AMD EPYC).", "rev-vdW-DF2 single point of a molecule in our DFT code, with a search for lower electronic states, 3 runs (2 to 6 atoms): 18 to 25 s each on 8 vCPUs (AMD EPYC).", "RPBE single point of a molecule in our DFT code, with a search for lower electronic states, 3 runs (2 to 6 atoms): 9 to 13 s each on 8 vCPUs (AMD EPYC).", "HSE06-D3(BJ) single point of a molecule in our DFT code, with a search for lower electronic states, 2 runs (2 to 6 atoms): 19 to 25 s each on 8 vCPUs (AMD EPYC).", "ωB97M-V single point of a molecule in our DFT code, with a search for lower electronic states, 2 runs (2 to 6 atoms): 66 to 85 s each on 8 vCPUs (AMD EPYC).", "r²SCAN+rVV10 single point of a molecule in our DFT code, with a search for lower electronic states, 2 runs (21 atoms): 51 to 167 s each on 16 vCPUs (AMD EPYC, Intel Xeon).", "rev-vdW-DF2 single point of a molecule in our DFT code, with a search for lower electronic states (21 atoms): 34 s on 16 vCPUs (AMD EPYC).", "RPBE single point of a molecule in our DFT code, with a search for lower electronic states (21 atoms): 25 s on 16 vCPUs (Intel Xeon).", "HSE06-D3(BJ) single point of a molecule in our DFT code, with a search for lower electronic states (21 atoms): 12 s on one H100.", "ωB97M-V single point of a molecule in our DFT code, with a search for lower electronic states (21 atoms): 25 s on one H100.", "HSE06-D3(BJ) single point of a molecule in our DFT code, with a search for lower electronic states (5 atoms): 10 s on one H200.", "ωB97M-V single point of a molecule in our DFT code, with a search for lower electronic states (5 atoms): 13 s on one H200.", "HSE06-D3(BJ) single point in our DFT code, with a search for lower electronic states (145 atoms): 587 s on 16 vCPUs (Intel Xeon 6975P-C).", "ωB97M-V single point in our DFT code, with a search for lower electronic states (145 atoms): 1,337 s on 16 vCPUs (AMD EPYC).", "r²SCAN+rVV10 single point of the bulk crystal in our DFT code, with a search for lower electronic states (5 atoms): 7 s on 16 vCPUs (AMD EPYC).", "rev-vdW-DF2 single point of the bulk crystal in our DFT code, with a search for lower electronic states (5 atoms): 5 s on 16 vCPUs (AMD EPYC).", "RPBE single point of the bulk crystal in our DFT code, with a search for lower electronic states (5 atoms): 6 s on 16 vCPUs (AMD EPYC).", "HSE06-D3(BJ) single point of the bulk crystal in our DFT code, with a search for lower electronic states (5 atoms): 16 s on one H200.", "ωB97M-V single point of the bulk crystal in our DFT code, with a search for lower electronic states (5 atoms): 18 s on one H100."]}